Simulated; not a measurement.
{"formula": "Ta3Rh2Pt3", "space_group": "Immm", "property": "optical response and colour of a metal", "method": {"name": "r²SCAN", "program": "dft", "known_error": "In our tests on 21 metals, its reflectance near 633 nm missed the measured one by 4 percentage points in the median, but by 19 to 28 in copper, TiN and AuAl₂, and in an earlier test by 38 in VN."}, "notes": ["The spectrum is that of independent particles, without local fields or spin–orbit coupling. The free electrons' damping isn't calculated, but taken as 0.1 eV. The transitions between bands are smeared by 0.1 eV, and their lifetimes, which would smooth peaks and dips, are left out.", "A reflectance is a flat surface's at normal incidence, and the colour is that of its mirror reflection in daylight. They and ε are means over polarisations. The film is free-standing and has that mean ε, and the sunlight is AM1.5G. The sphere is far smaller than the wavelength, and a value for a range is a mean over photon energy. The dip is the lowest clear local minimum from 390 to 750 nm, and its place is only rough.", "The lowest plasmon is taken as the first energy at which ε₁ rises through zero with an ε₂ under 2, or under 5 if that zero is sharp. The strongest peak of energy loss can lie far higher. Over 8 eV ε₁ often grazes zero, so the plasmon can be many eV wide, and another zero could have counted. Its energy hasn't been tested against measurement."], "structure": {"cell": {"a": 3.975, "b": 3.986, "c": 15.749}, "sites": [["Ta", "2a", 0, 0, 0], ["Ta", "4j", 0.5, 0, 0.136], ["Rh", "4i", 0, 0, 0.2517], ["Pt", "2c", 0.5, 0.5, 0], ["Pt", "4j", 0.5, 0, 0.3774]], "relaxed_in": "r²SCAN", "starting_structure": "a calculated one from the Alexandria database"}, "values": {"unscreened_plasma_energy_of_free_electrons_eV": 4.53, "least_unscreened_plasma_energy_over_polarisations_eV": 3.18, "polarisation_of_plasmon_and_onset": "along b", "lowest_plasmon_eV": 13.79, "interband_onset_eV": null, "reflectance_percent": {"450 nm": 55, "550 nm": 58, "633 nm": 58, "650 nm": 57}, "permittivity_at_633_nm": {"ε1": 7.0, "ε2": 32}, "dip_in_reflectance": {"wavelength_nm": 700, "reflectance_percent": 55}, "interband_ε2": {"0.5 eV": 90, "0.75 eV": 66, "1 eV": 31, "1.25 eV": 27, "1.5 eV": 26, "2 eV": 33, "3 eV": 20, "5 eV": 12}, "colour_CIELAB": {"L*": 81, "a*": 0, "b*": 2, "C*": 2}, "sunlight_absorbed_by_an_opaque_piece_percent": 39, "daylight_through_a_10_nm_film_percent": 15, "width_of_hyperbolic_range_eV": 0.0, "absorption_of_a_small_sphere_in_water_um2_per_um3": {"400 to 700 nm": 10, "700 to 1350 nm": 4.9}, "mean_interband_ε2_from_800_to_2500_nm": 44}, "ground_state": {"method": "r²SCAN", "program": "dft", "energy_above_hull_meV_per_atom": 53, "magnetic_order": "none"}, "notes_on_the_results": {"notes": ["The free electrons' plasma energy is 4.53 eV (4.8 along a, 5.3 along b and 3.2 along c). The plasmon is given for light polarised along b, where the crystal conducts best. That polarisation's ε₁ first rises through zero at 1.19 eV, but with an ε₂ of 19 that is too damped to count as a plasmon. The lowest zero that is sharp, or has little loss, is the plasmon at 13.79 eV.", "Up to 8 eV, the mean ε₂ of the transitions between bands has a local peak of 33 at 2.0 eV. For light polarised along b, the ε₂ of the transitions between bands is already over 1 at 0.3 eV, the lowest energy that is looked at, so no onset is given. A clear window, in which it stays under 1 just above the plasmon, is looked for only where the plasmon lies under 5 eV.", "At 633 nm, by axis, ε is 9.7 + 25i along a, 3.3 + 25i along b and 8.0 + 47i along c. Depending on the polarisation, it reflects 53% along a, 55% along b and 64% along c, a contrast of 11 points.", "The absorption of a small sphere of it in water has no strong, clear peak between 0.5 and 5 eV, but rises to 44 μm² per μm³ by 5 eV. The sphere's plasmon needs ε₁ near −3.5 and a small ε₂.", "From 2.05 eV to 4.61 eV, ε₁ is negative for one polarisation and positive for another, and that is the widest of several such stretches. But to count as hyperbolic it has to be larger in size than ε₂ in both, and no such range is 0.05 eV wide. Within that stretch it comes nearest at 4.05 eV, where ε is −5.3 + 19i along a, 5.0 + 18i along b and −3.2 + 16i along c."]}, "run_times": {"this_property": ["r²SCAN single point with independent-particle optics (8 atoms, 512 k-points, 144 bands, k·p interpolation between the k-points): 71 s on 4 vCPUs (AMD EPYC)."]}}